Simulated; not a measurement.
{"formula": "HfGeTe", "space_group": "P4/nmm", "property": "orbital make-up of the electronic states", "method": {"name": "r²SCAN, with Löwdin's projections of the states", "program": "our DFT code", "known_error": "In our tests on 61 crystals, our DFT code and VASP agreed within 0.05 eV on a centre and 1 point on a share nine times in ten, but another choice of orbitals often changes a share by 10 to 60% of itself, and typically moves a centre by 0.1 eV, or by 0.3 for an early metal's d and 0.7 for a metal's p."}, "notes": ["Our DFT code projects the states on free atoms' orbitals, made orthogonal by Löwdin's method, and our own script averages over energy, so counts and shares are approximate.", "A shell's centre is the mean energy of the middle 80% of its filled states, over all its element's atoms, and its marks are the means around their 10% and 90% points. Its count includes its share of the bonds, so a formally empty shell has one too.", "Energies are from the Fermi level, and states are counted down to −17 eV. A shell may have gaps between its marks, so its centre is a mean and needn't be a level. Weight in a distant band can pull a mark far out, and the centre too.", "Densities of states are of both spins, and are converged to about 5%, except beside narrow peaks and in dips. Those at the Fermi level are averaged over about 0.1 eV, so beside a steep edge they take in its tail.", "The rest of the states lies in shells that aren't named, such as most elements' outer s, or in no orbital, as between the atoms. Most metals' empty p shells aren't projected on, so their neighbours' counts and shares take in part of that weight.", "These states are calculated without spin–orbit coupling, which would split Hf 5d and Te 5p."], "caution": "The crystal's structure or ground state is in some doubt; see the notes after the results.", "structure": {"origin_choice": 2, "cell": {"a": 3.731, "c": 10.238}, "sites": [["Hf", "2c", 0.25, 0.25, 0.2075], ["Ge", "2a", 0.75, 0.25, 0], ["Te", "2c", 0.25, 0.25, 0.6617]], "relaxed_in": "r²SCAN", "starting_structure": "a measured one from the Crystallography Open Database"}, "values": {"filled_shells": {"Hf 5d": {"electrons_per_atom": 3.0, "centre_eV": null, "lower_mark_eV": null, "upper_mark_eV": -1.0}, "Ge 4s": {"electrons_per_atom": 1.3, "centre_eV": -8.85, "lower_mark_eV": -12.0, "upper_mark_eV": -3.8}, "Ge 4p": {"electrons_per_atom": 2.8, "centre_eV": null, "lower_mark_eV": null, "upper_mark_eV": -1.3}, "Te 5s": {"electrons_per_atom": 1.7, "centre_eV": -11.6, "lower_mark_eV": -12.4, "upper_mark_eV": -8.4}, "Te 5p": {"electrons_per_atom": 4.4, "centre_eV": -3.15, "lower_mark_eV": -5.2, "upper_mark_eV": -1.5}}, "states_at_the_fermi_level_per_eV_per_atom": 0.2, "mean_states_per_eV_per_atom_in_ranges_from_the_fermi_level": {"−1.5 to 0 eV": 0.36, "−0.3 to 0 eV": 0.15, "0 to 0.3 eV": 0.22, "0 to 1.5 eV": 0.38}, "shares_at_the_fermi_level_percent": {"Hf 5d": 59, "Ge 4p": 21, "Te 5p": 11, "Ge 4s": 3, "Te 5s": 1, "the rest": 3}, "states_at_the_fermi_level_per_eV_per_atom_of_its_element": {"Hf 5d": 0.36, "Ge 4s": 0.021, "Ge 4p": 0.13, "Te 5s": 0.007, "Te 5p": 0.07}}, "ground_state": {"method": "r²SCAN", "program": "our DFT code", "energy_above_hull_meV_per_atom": 0, "magnetic_order": "none"}, "notes_on_the_results": {"notes": ["Part of Hf 5d lies far down, among the s bands, which pull its lower mark down to −8.5 eV, and can pull its centre too, which comes out at −2.96 eV, so neither is given as a value.", "Part of Ge 4p lies far down, among the s bands, which pull its lower mark down to −9.1 eV, and can pull its centre too, which comes out at −3.64 eV, so neither is given as a value.", "Within 1.5 eV of the Fermi level the density of states, per eV and atom and averaged over about 0.1 eV, is highest (1.06) at −1.30 eV. Within 1.5 eV of the Fermi level it is lowest (0.14) at −0.20 eV.", "The remaining notes are on the crystal's structure and ground state.", "The crystal's relaxation moved far from the starting structure.", "Its volume ends 12% larger and its cell's c ends 20% longer than in the measured structure from which it began, which is beyond the usual error."]}, "run_times": {"this_property": ["Our DFT code, r²SCAN single point with density of states (6 atoms, 400 k-points, 2,268-point k-mesh for the density of states): 30 s on 4 vCPUs (AMD EPYC)."]}}